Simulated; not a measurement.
{"subject": "Diffusion of one Pb adatom on bare AlN(10-10)", "series": ["Adatoms on bare AlN(10-10), in which the adatom changes", "Pb adatoms on bare faces of compounds and semiconductors, in which the substrate changes"], "substrate": "The cell has Al₄₈N₄₈ and one adatom, in 10.56 × 9.95 Å at 118°, and is 24.4 Å high. The slab was cut from the bulk crystal, with 4 bilayers and a bare, relaxed back. The lowest 2 are held. Its lattice constants are r²SCAN+rVV10's. The clean slab was relaxed in each semilocal method, also from one random shake, which found nothing lower by over 0.02 eV.", "method": {"r²SCAN+rVV10": "Plane-wave PAW in the DFT code, with a cutoff of 510 eV (the middle of a smooth one), 2 × 2 k-points centred on Γ, Gaussian smearing of 0.01 eV extrapolated to zero, and a dipole correction. Spin is collinear, with a free moment. Each site and saddle is converged to 0.03 eV/Å on DFT's own forces, and each saddle's DFT curvature along its path is negative or nearly zero, unless a doubt says otherwise. Forces had an SCF tolerance of 1e-6 eV an atom, which is looser than the default. Each energy had the default, and the program's search for lower electronic states.", "rev-vdW-DF2": "Converged in the same way in the same cell, with a cutoff of 510 eV. r²SCAN+rVV10's points didn't give its barriers, so it had a search of its own, from those paths.", "PBEsol": "Converged in the same way in the same cell, with a cutoff of 510 eV. r²SCAN+rVV10's points didn't give its barriers, so it had a search of its own, from those paths.", "HSE06+D3(BJ)": "Single points on r²SCAN+rVV10's structures, at 510 eV, with the search for lower electronic states. D3 has its published weights, under which its coefficients can jump along a path, so the barriers are HSE06's without it. Only each route's highest saddle was repeated.", "search": "The learned potential PET-MAD-S v1.6.0 and then PET-OMat-S v1.0.0, corrected to this case's 36 r²SCAN+rVV10 points, proposed the structures. From 14 unlike places it found 2 sites and traced 3 paths between sites. Exchange with the surface's atoms isn't covered. Every energy here is DFT's, but which sites a saddle joins, and the stability of each point in other directions, rest on that corrected potential. One more round let routes stop at minima beneath the surface that lie above the lowest site, and gave no clearly lower route on the corrected potential.", "left_out": "The energies have no zero-point or thermal part, and no spin–orbit coupling. The cell is neutral, and the surface has no defects but those named."}, "known_errors": ["Against 87 measured barriers on flat faces, mostly of metals, r²SCAN+rVV10's median error is 26% (0.08 eV), more often too high than too low, which misses our mark of 20%. Between cases that share an adatom or a substrate and differ by over 0.1 eV, it has the right order in 169 of 186 pairs, with a mean error of 47% of the mean difference. The measurements have errors too, and those of different laboratories sometimes differ severalfold. Only 9 of them aren't on metals (Ge(001), Si(001), TiO2(110), graphene), and there the median error is 31% (0.09 eV), or 26% in PBEsol.", "Against 26 measured adsorption energies of metal atoms, nearly all on metals, r²SCAN+rVV10's median error is 26% (0.53 eV; always guessing the measured median gives 15%), and it binds too strongly in 21. That misses our mark of 10%.", "A harder search from other starts, begun on another potential, was made for 19 random cases of this sort (4 slower ones, on the less symmetric faces above all, had not ended, and may do worse). It changed 1 of 18 barriers by over 0.03 eV (+0.12 eV), and 3 more had a value in only one of the searches. Rearranged structures are only met by chance, and it met one over 0.1 eV below the usual search's lowest in 4 of those cases. In one its lowest site was 0.1 eV (3%) lower.", "Thicker or wider slabs of this sort weren't tried with an adatom."], "meanings": "An adsorption energy is from the clean slab and the free atom, and is negative where the atom binds. A barrier for hopping is the highest saddle on the lowest route that was found from the adatom's lowest site to a copy of it, less that site's energy. A structure counts as rearranged, and not as a site, if an atom of the slab has left its place, or if the adatom lies over 2 Å below where it would touch the slab from above (by covalent radii).", "doubts": ["Some of these results are doubtful; see the notes after them."], "energies_eV": {"barrier for hopping, in the easiest direction": {"r²SCAN+rVV10": 0.24, "rev-vdW-DF2": 0.212, "HSE06": 0.23}, "barrier for hopping, in any other direction": {"r²SCAN+rVV10": 1.12, "rev-vdW-DF2": 1.24, "PBEsol": 1.342, "HSE06": 1.144}, "adsorption energy": {"r²SCAN+rVV10": -2.559, "rev-vdW-DF2": -2.638, "PBEsol": -2.749, "HSE06+D3(BJ)": -2.696}}, "not_found": ["PBEsol has no barrier for hopping in the easiest direction, as it didn't converge on a saddle at the top of the path."], "agreement_between_methods": ["The barrier for hopping spans 0.028 eV among these 3 methods, or 12% of their mean size.", "The adsorption energy spans 0.190 eV among these 4 methods, or 7% of their mean size.", "They agree on the sign of each energy that more than one of them gives."], "rates_per_second": {"about": "At 25, 100, 250 and 400 °C, for crossing one copy of that saddle from the site that its barrier counts from, by transition-state theory with no tunnelling or recrossing. Every method takes r²SCAN+rVV10's prefactors, which treat the adatom alone, on a held slab, as a quantum harmonic oscillator. The prefactors haven't been checked against measurements, and an error of 0.1 eV in a barrier changes a rate 49-fold at 25 °C and 5.6-fold at 400 °C.", "hopping, in the easiest direction": {"prefactor": "2.0e12, 2.0e12, 2.0e12, 2.0e12 (from vibrations of 1.5, 1.7 and 3.4 THz at the site, and 1.3 and 3.4 THz across the saddle)", "r²SCAN+rVV10": "1.7e8, 1.1e9, 9.5e9, 3.1e10", "rev-vdW-DF2": "5.1e8, 2.7e9, 1.8e10, 5.1e10", "HSE06": "2.5e8, 1.5e9, 1.2e10, 3.7e10", "fastest_over_slowest": "3, 2.4, 1.9, 1.6"}, "hopping, in any other direction": {"prefactor": "5.0e12, 5.0e12, 4.9e12, 4.9e12 (from vibrations of 1.5, 1.7 and 3.4 THz at the site, and 0.9 and 2.1 THz across the saddle)", "r²SCAN+rVV10": "5.8e-7, 3.7e-3, 8.0e1, 2.0e4", "rev-vdW-DF2": "5.5e-9, 8.9e-5, 5.6e0, 2.6e3", "PBEsol": "1.0e-10, 3.7e-6, 5.8e-1, 4.4e2", "HSE06": "2.3e-7, 1.8e-3, 4.7e1, 1.3e4", "fastest_over_slowest": "5.7e3, 1.0e3, 1.4e2, 46"}}, "routes_in_r²SCAN+rVV10": {"barrier for hopping, in the easiest direction": "The route runs along [1-210]. On the corrected potential the route has 2 moves, of 1.9 and 1.9 Å, and advances by (-2.7, -1.5) Å.", "barrier for hopping, in any other direction": "The route runs across [1-210]. On the corrected potential the route has 2 moves, of 1.9 and 4.2 Å, and advances by (-2.3, 4.4) Å."}, "sites_and_saddles_in_r²SCAN+rVV10": {"lowest site": {"nearest_neighbours_A": "2 N at 2.49, 1 Al at 2.98, 2 Al at 3.04", "height_over_the_clean_slab's_outermost_atom_A": 1.97, "most_displaced_atom_of_the_slab": "Al, by 0.20 Å", "adatom's_Bader_charge_e": 0.21, "adatom's_Hirshfeld_moment_muB": 0.0, "highest_filled_and_lowest_empty_level_at_the_sampled_k_points_from_the_vacuum_eV": {"r²SCAN+rVV10": [-4.2, -2.75], "HSE06+D3(BJ)": [-4.33, -2.5]}, "atoms_around_the_adatom_A": "Pb 0.00 0.00 0.00; N 1.28 0.77 -1.99; N -1.35 -0.63 -1.99; Al -0.33 0.61 -2.89; Al 2.11 -0.86 -2.01; Al -0.47 -2.23 -2.01; N 1.14 -2.14 -2.92; N -1.22 2.27 -2.85; Al 2.41 2.05 -2.72; Al -3.05 -0.87 -2.72"}, "saddle of the hop in the easiest direction": {"energy_over_the_lowest_site_eV": 0.24, "nearest_neighbours_A": "1 N at 2.32, 1 Al at 3.04, 1 N at 3.10, 1 Al at 3.21, 1 Al at 3.33", "height_over_the_clean_slab's_outermost_atom_A": 1.99, "most_displaced_atom_of_the_slab": "Al, by 0.30 Å", "adatom's_Bader_charge_e": 0.24, "adatom's_Hirshfeld_moment_muB": 0.0, "highest_filled_and_lowest_empty_level_at_the_sampled_k_points_from_the_vacuum_eV": {"r²SCAN+rVV10": [-4.2, -2.96], "HSE06+D3(BJ)": [-4.34, -2.67]}, "adatom's_rough_share_of_the_motion_along_the_path": 0.85, "atoms_around_the_adatom_A": "Pb 0.00 0.00 0.00; N -0.31 -0.91 -2.11; Al 0.76 0.39 -2.91; N 2.34 0.55 -1.96; Al -1.76 1.89 -1.91; Al 0.54 -2.50 -2.13; N -0.14 2.03 -2.90; Al -2.02 -1.10 -2.81; Al 3.21 -1.00 -2.16; N -2.86 0.58 -2.80; Al 0.87 3.39 -2.19"}, "saddle of the hop in another direction": {"energy_over_the_lowest_site_eV": 1.12, "nearest_neighbours_A": "2 Al at 2.98", "height_over_the_clean_slab's_outermost_atom_A": 2.39, "most_displaced_atom_of_the_slab": "Al, by 0.09 Å", "adatom's_Bader_charge_e": 0.05, "adatom's_Hirshfeld_moment_muB": 1.25, "cell's_moment_muB": 2.0, "highest_filled_and_lowest_empty_level_at_the_sampled_k_points_from_the_vacuum_eV": {"r²SCAN+rVV10": [-4.59, -3.4], "HSE06+D3(BJ)": [-4.81, -3.11]}, "adatom's_rough_share_of_the_motion_along_the_path": 0.97, "atoms_around_the_adatom_A": "Pb 0.00 0.00 0.00; Al 1.14 1.11 -2.52; Al -1.56 -0.33 -2.52; N 0.12 -0.22 -3.31; N 0.31 2.69 -2.39; N -2.41 1.24 -2.39; Al 1.00 -1.89 -3.19; N 2.64 -1.67 -2.38; N -0.08 -3.13 -2.38"}, "other site 1": {"energy_over_the_lowest_site_eV": 0.199, "nearest_neighbours_A": "1 N at 2.34, 1 Al at 2.97, 2 Al at 3.34", "height_over_the_clean_slab's_outermost_atom_A": 2.1, "most_displaced_atom_of_the_slab": "Al, by 0.31 Å", "adatom's_Bader_charge_e": 0.13, "adatom's_Hirshfeld_moment_muB": 0.0, "highest_filled_and_lowest_empty_level_at_the_sampled_k_points_from_the_vacuum_eV": {"r²SCAN+rVV10": [-4.3, -3.18]}, "atoms_around_the_adatom_A": "Pb 0.00 0.00 0.00; N 0.46 -0.87 -2.12; Al -1.04 1.94 -2.00; Al 1.55 0.43 -2.93; Al -1.23 -1.05 -2.93; Al 1.31 -2.45 -2.30; N 0.63 2.07 -2.95; N -2.08 0.62 -2.95; N 3.17 0.60 -2.09; N -2.27 -2.30 -2.09"}}, "in_the_other_searches": {"rev-vdW-DF2": {"lowest site": {"nearest_neighbours_A": "2 N at 2.51, 1 Al at 3.01, 2 Al at 3.07", "size_of_the_adatom's_moment_muB": 0.0}, "saddle of the easiest hop": {"nearest_neighbours_A": "1 N at 2.35, 1 Al at 3.09, 1 Al at 3.11", "size_of_the_adatom's_moment_muB": 0.0}}, "PBEsol": {"lowest site": {"nearest_neighbours_A": "2 N at 2.47, 1 Al at 2.97, 2 Al at 3.03", "size_of_the_adatom's_moment_muB": 0.0}}}, "clean_surface": {"band_edges_on_a_Γ_centred_2x2_mesh_from_the_vacuum_eV": {"r²SCAN+rVV10": [-5.83, -2.68], "HSE06+D3(BJ)": [-6.3, -2.43]}, "the_same_at_the_k_points_of_the_adatom's_runs,_which_can_miss_the_edges": {"r²SCAN+rVV10": [-5.83, -2.68], "HSE06+D3(BJ)": [-6.3, -2.43]}}, "free_atom": {"moment_muB": {"r²SCAN+rVV10": 2.0, "rev-vdW-DF2": 2.0, "PBEsol": 2.0, "HSE06+D3(BJ)": 2.0}, "has_fractional_occupations_in": ["rev-vdW-DF2", "PBEsol"]}, "notes_on_the_results": {"doubts": ["In r²SCAN+rVV10, rev-vdW-DF2, PBEsol and HSE06+D3(BJ) the spin differs between a site and its saddle. The barrier assumes that it changes freely, and a crossing of the two states elsewhere on the path could lie higher."]}, "run_times": ["r²SCAN+rVV10 relaxation of a clean slab (96 atoms): 56 s on 16 vCPUs (AMD EPYC).", "search for sites and paths on the learned potential PET-MAD-S v1.6.0 (97 atoms): 125 s on 8 vCPUs (Intel Xeon).", "r²SCAN+rVV10 single points that steer the search in the DFT code, 7 runs (97 atoms): 11 to 19 s each on one H100.", "search for sites and paths on the learned potential PET-OMat-S v1.0.0, corrected to the DFT points so far, 16 runs (97 atoms): 128 to 424 s each on 8 vCPUs (AMD EPYC, Intel Xeon).", "r²SCAN+rVV10 points that settle a minimum, and its search for lower states, in the DFT code, 2 runs (97 atoms): 33 to 45 s each on one H100.", "r²SCAN+rVV10 points that settle a saddle, and its search for lower states, in the DFT code, 2 runs (97 atoms): 38 to 85 s each on one H100.", "r²SCAN+rVV10 single point of a clean slab, with the search for lower states, in the DFT code (96 atoms): 42 s on 16 vCPUs (AMD EPYC).", "r²SCAN+rVV10 states of a free atom in the DFT code (1 atoms): 174 s on 8 vCPUs (AMD EPYC).", "r²SCAN+rVV10 single point of a clean slab, for its band edges, in the DFT code (96 atoms): 10 s on one H200.", "r²SCAN+rVV10 single points for the adatom's vibrations in the DFT code, 3 runs (97 atoms): 13 to 21 s each on one H100.", "rev-vdW-DF2 relaxation of a clean slab, 2 runs (96 atoms): 24 to 69 s each on 16 vCPUs (AMD EPYC).", "rev-vdW-DF2 single point of a clean slab, with the search for lower states, in the DFT code (96 atoms): 47 s on 16 vCPUs (AMD EPYC).", "rev-vdW-DF2 states of a free atom in the DFT code (1 atoms): 73 s on 8 vCPUs (AMD EPYC).", "rev-vdW-DF2 points that settle a minimum, and its search for lower states, in the DFT code, 5 runs (97 atoms): 24 to 57 s each on one H100.", "rev-vdW-DF2 points that settle a saddle, and its search for lower states, in the DFT code, 4 runs (97 atoms): 26 to 96 s each on one H100.", "rev-vdW-DF2 single points that steer the search in the DFT code, 4 runs (97 atoms): 12 to 17 s each on one H100.", "PBEsol relaxation of a clean slab, 2 runs (96 atoms): 17 to 50 s each on 16 vCPUs (AMD EPYC).", "PBEsol single point of a clean slab, with the search for lower states, in the DFT code (96 atoms): 44 s on 16 vCPUs (AMD EPYC).", "PBEsol states of a free atom in the DFT code (1 atoms): 90 s on 8 vCPUs (AMD EPYC).", "PBEsol points that settle a minimum, and its search for lower states, in the DFT code, 5 runs (97 atoms): 20 to 72 s each on one H100.", "PBEsol points that settle a saddle, and its search for lower states, in the DFT code, 7 runs (97 atoms): 25 to 89 s each on one H100.", "PBEsol single points that steer the search in the DFT code, 4 runs (97 atoms): 10 to 16 s each on one H100.", "HSE06+D3(BJ) single point of a clean slab, with the search for lower states, in the DFT code (96 atoms): 28 s on one H100.", "HSE06+D3(BJ) states of a free atom in the DFT code (1 atoms): 177 s on 8 vCPUs (AMD EPYC).", "HSE06+D3(BJ) single point of a clean slab, for its band edges, in the DFT code (96 atoms): 8 s on one H100.", "HSE06+D3(BJ) single points, with the search for lower states, in the DFT code (97 atoms): 54 s on one H100."]}